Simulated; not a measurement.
{"formula": "SrAg3In", "space_group": "Imma", "property": "orbital make-up of the electronic states", "method": {"name": "r²SCAN, with Löwdin's projections of the states", "program": "our DFT code", "known_error": "In our tests on 61 crystals, our DFT code and VASP agreed within 0.05 eV on a centre and 1 point on a share nine times in ten, but another choice of orbitals often changes a share by 10 to 60% of itself, and typically moves a centre by 0.1 eV, or by 0.3 for an early metal's d and 0.7 for a metal's p."}, "notes": ["Our DFT code projects the states on free atoms' orbitals, made orthogonal by Löwdin's method, and our own script averages over energy, so counts and shares are approximate.", "A shell's centre is the mean energy of the middle 80% of its filled states, over all its element's atoms, and its marks are the means around their 10% and 90% points. Its count includes its share of the bonds, so a formally empty shell has one too.", "Energies are from the Fermi level, and states are counted down to −12 eV, or −17 for In 5s and In 5p. A shell may have gaps between its marks, so its centre is a mean and needn't be a level. Weight in a distant band can pull a mark far out, and the centre too.", "Densities of states are of both spins, and are converged to about 5%, except beside narrow peaks and in dips. Those at the Fermi level are averaged over about 0.1 eV, so beside a steep edge they take in its tail.", "The rest of the states lies in shells that aren't named, such as most elements' outer s, or in no orbital, as between the atoms. Most metals' empty p shells aren't projected on, so their neighbours' counts and shares take in part of that weight.", "The empty d shell of Sr is projected on for the shares, and not for the counts.", "The d shell of Sr is wide enough to take in part of the neighbours' states, so its weight at the Fermi level can be too high.", "These states are calculated without spin–orbit coupling, which would split In 5p."], "values": {"filled_shells": {"Ag 4d": {"electrons_per_atom": 9.9, "centre_eV": -4.88, "lower_mark_eV": -5.8, "upper_mark_eV": -3.9}, "In 5s": {"electrons_per_atom": 1.5, "centre_eV": -5.43, "lower_mark_eV": -7.9, "upper_mark_eV": -1.4}, "In 5p": {"electrons_per_atom": 2.6, "centre_eV": -2.61, "lower_mark_eV": -6.1, "upper_mark_eV": -0.3}}, "states_at_the_fermi_level_per_eV_per_atom": 0.54, "mean_states_per_eV_per_atom_in_ranges_from_the_fermi_level": {"−1.5 to 0 eV": 0.35, "−0.3 to 0 eV": 0.45, "0 to 0.3 eV": 0.48, "0 to 1.5 eV": 0.43}, "shares_at_the_fermi_level_percent": {"In 5p": 35, "Sr 4d": 27, "Ag 4d": 6, "In 5s": 4, "the rest": 29}, "states_at_the_fermi_level_per_eV_per_atom_of_its_element": {"Sr 4d": 0.72, "Ag 4d": 0.052, "In 5s": 0.095, "In 5p": 0.94}}, "structure": {"cell": {"a": 6.328, "b": 12.522, "c": 6.122}, "sites": [["Sr", "4a", 0, 0, 0], ["Ag", "4c", 0.25, 0.25, 0.25], ["Ag", "8h", 0, 0.108, 0.4979], ["In", "4d", 0.25, 0.25, 0.75]], "relaxed_in": "r²SCAN", "starting_structure": "a calculated one from the Alexandria database"}, "ground_state": {"method": "r²SCAN", "program": "our DFT code", "energy_above_hull_meV_per_atom": 86, "magnetic_order": "none"}, "notes_on_the_results": {"notes": ["Within 1.5 eV of the Fermi level the density of states, per eV and atom and averaged over about 0.1 eV, is highest (0.54) at the Fermi level. Within 1.5 eV of the Fermi level it is lowest (0.24) at −1.20 eV."]}, "run_times": {"this_property": ["Our DFT code, r²SCAN single point with density of states, 2 runs (10 atoms, 7×7×7 k-mesh, 12×12×12 k-mesh for the density of states): 21 to 62 s each on 16 vCPUs.", "Of these, the runs added for the analysis of the shells (methods run: r²SCAN) used 5.6 vCPU-minutes.", "Of these, the runs added for the analysis of the Fermi level (methods run: r²SCAN) used 17 vCPU-minutes.", "A calculation may also rest on runs that weren't added for it."]}}